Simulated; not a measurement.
{"formula": "YbVO4", "space_group": "I4_1/amd", "property": "relaxed structure and ground state", "method": {"name": "r²SCANh", "program": "dft", "in_general": "The crystal is relaxed with density functional theory in a plane-wave PAW code, using r²SCANh, a hybrid of r²SCAN with a tenth of exact exchange, with spin. DFT starts from a learned potential's guess (PET-MAD or PET-OMat) where that lies near the starting structure, and from the starting structure too where the guess goes far. A few collinear magnetic orders are tried wherever a moment survives, and the relaxation keeps the starting symmetry unless such an order lowers it. All this is at 0 K, for perfectly ordered crystals, without zero-point energy, spin–orbit coupling, a Hubbard U or long-range dispersion forces. Here r²SCAN relaxes each crystal first and searches its magnetic orders. r²SCANh then relaxes it again on a coarser k-mesh, and its energy is corrected to the usual mesh by the change that r²SCAN shows between the two. That leaves an error of about 2 meV per atom in an insulator, and up to 20 in a metal. Where both functionals give a crystal no moments and a gap of over 0.15 eV, and r²SCAN shows that the coarser mesh displaces its structure, that is corrected in the same way."}, "notes": ["Yb's 4f electrons are in the valence. Functionals often place such levels poorly, and we haven't tested r²SCANh on them."], "structure": {"origin_choice": 2, "cell": {"a": 7.025, "c": 6.22}, "sites": [["Yb", "4a", 0, 0.75, 0.125], ["V", "4b", 0, 0.25, 0.375], ["O", "16h", 0, 0.064, 0.2006]], "relaxed_in": "r²SCANh", "starting_structure": "a calculated one from the Materials Project", "before_relaxation": {"space_group": "I4_1/amd", "origin_choice": 2, "cell": {"a": 7.285, "c": 6.414}, "sites": [["Yb", "4a", 0, 0.75, 0.125], ["V", "4b", 0, 0.25, 0.375], ["O", "16h", 0, 0.0632, 0.2066]]}}, "values": {"volume_Å3_per_atom": 12.79, "density_g_per_cm3": 6.23, "band_gap_eV": 3.17, "least_direct_gap_eV": 3.17, "magnetic_order": "ferromagnetic", "net_spin_moment_μB_per_formula_unit": 1.0, "largest_atomic_spin_moment_μB": 0.99}, "notes_on_the_results": {"notes": ["Relaxed YbVO₄: space group I4_1/amd, 12 atoms in the primitive cell, 12.79 Å³ per atom, 6.23 g/cm³", "Neighbours: Yb has 8 O (4 at 2.26 and 4 at 2.41 Å) [distorted YbO₈ triangular dodecahedron]. V has 4 O at 1.70 Å [VO₄ tetrahedron, angles 101 to 114°]. O has 1 V at 1.70 Å and 2 Yb at 2.26 and 2.41 Å. The shortest Yb–V distance is 3.11 Å, Yb–Yb 3.84 Å and V–V 3.84 Å.", "Formation energy: −3.158 eV per atom, from fcc Yb (space group Fm-3m), bcc V (space group Im-3m) and O₂ molecules.", "Magnetism: undecided, since an order that lay near or below parallel spins in rougher runs has no final run on this structure. The results here are for the lowest that has one, which is ferromagnetic, with a net moment of 1.00 μB per formula unit (μ₀M = 0.152 T). That doubt is from r²SCAN's search. The moments within atomic spheres, whose radii are about 0.4 of each atom's shortest bond and so grow with it, are Yb 0.99 μB. r²SCAN searched the magnetic orders from 13 collinear starts, and its best with opposed spins was then relaxed in r²SCANh too. In r²SCANh that lies within 0.1 meV per Yb of parallel spins, which is too little to rank them. The hybrid's coarser k-mesh shifts r²SCAN's own difference between the two by 25 meV per Yb, and may shift the hybrid's by much of that. So that difference isn't given as the energy between orders.", "This order strains the crystal by up to 0.2% and shifts atoms by up to 0.01 Å, which is averaged out in the structure above. Before that averaging, Yb has 8 O at 2.25 to 2.43 Å.", "r²SCAN had relaxed the crystal to 12.89 Å³ per atom.", "Band gap (r²SCANh): 3.17 eV, direct, at Γ. Both edges belong to the minority spin. On this structure r²SCAN's gap is 0.80 eV, and direct, at the zone-boundary point k = (1, 0, 0). Here k is in the reciprocal axes of the conventional cell."]}, "run_times": {"this_calculation": ["r²SCAN single point, 23 runs: from 15 s (12 atoms, 5×5×5 k-mesh, light settings) to 15 min (24 atoms, 128 k-points, spin-polarised) on 4 vCPUs, summing to 72 min.", "r²SCAN single point, 13 runs (spin-polarised): from 32 s (24 atoms, 64 k-points, light settings) to 7.8 min (24 atoms, 128 k-points) on 16 vCPUs, summing to 38 min.", "r²SCAN relaxation, 7 runs (spin-polarised): from 38 s (12 atoms, 256 k-points, 5 steps) to 7.7 min (24 atoms, 63 k-points, 2 steps) on 16 vCPUs, summing to 28 min.", "r²SCAN relaxation, 3 runs (spin-polarised): from 5.1 min (12 atoms, 576 k-points, 3 steps) to 14 min (24 atoms, 63 k-points, 6 steps) on 4 vCPUs, summing to 28 min.", "r²SCANh single point, 7 runs (spin-polarised): from 1.8 min (12 atoms, 45 k-points) to 16 min (24 atoms, 32 k-points) on 16 vCPUs (AMD EPYC), summing to 58 min.", "PBEsol+U single point, 3 runs (24 atoms, 9 k-points, spin-polarised): 24 to 69 s each on 4 vCPUs (AMD EPYC), summing to 2.1 min.", "r²SCANh relaxation, 3 runs (24 atoms, 32 k-points, spin-polarised): from 9.3 min (2 steps) to 76 min (7 steps) on 16 vCPUs (AMD EPYC), summing to 2.0 h.", "r²SCANh relaxation, with its SCF unconverged (24 atoms, 32 k-points, spin-polarised): 3.0 min on 16 vCPUs (AMD EPYC).", "r²SCAN single point with band energies, 3 runs (12 atoms, 256 k-points, spin-polarised): from 38 s (bands at 38 k-points) to 56 s (bands at 245 k-points) on 16 vCPUs (AMD EPYC), summing to 2.4 min.", "r²SCANh single point with band energies (12 atoms, 45 k-points, bands at 3 k-points, spin-polarised): 5.5 min on 16 vCPUs (Intel Xeon).", "Together these used 75 vCPU-hours."]}}